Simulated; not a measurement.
{"formula": "GaSb", "space_group": "P6_3mc", "property": "point defect", "of": {"defect": "interstitial Ga"}, "method": {"name": "r²SCAN+rVV10 supercell at one k-point, searched from several starting structures in PBEsol, corrected for its size, and set against HSE06's band edges", "program": "VASP 6.6.1, with our DFT code for the band edges and the permittivity, and pydefect 0.10.1 for the correction"}, "notes": ["Only the nearest neighbours are listed, so longer bonds may be left out.", "The remaining notes are on the crystal's structure and ground state.", "The ground state's two gaps alone don't show whether spin–orbit coupling has inverted the bands.", "With spin–orbit coupling a gap in r²SCAN+rVV10 is usually too narrow, unless the bands are inverted, so it needn't be nearer the real one than the gap without."], "caution": "Some of these results are doubtful; see the notes after them.", "values": {"host_band_gap_eV": 0.74, "stable_charges": [1, 0], "further_charges_may_be_stable": true, "transition_levels": [{"charges": "+1/0", "above_valence_band_eV": 0.73, "below_conduction_band_eV": 0.01, "kind": "shallow donor"}], "formation_energy_with_fermi_level_at_valence_band_top_eV": {"+1": 1.16, "0": 1.89}, "formation_energy_with_fermi_level_in_mid_gap_eV": 1.53, "growth_for_these_energies": {"favours_the_defect": "most", "chemical_potentials_from_elements_at_0_K_eV": {"Ga": 0.0}, "in_equilibrium_with": ["elemental Ga"]}, "opposite_growth": {"chemical_potentials_from_elements_at_0_K_eV": {"Ga": -0.39}, "in_equilibrium_with": ["elemental Sb"], "adds_to_formation_energy_eV": 0.39}}, "structure": {"cell": {"a": 4.301, "c": 7.094}, "sites": [["Ga", "2b", "1/3", "2/3", 0], ["Sb", "2b", "1/3", "2/3", 0.3737]], "relaxed_in": "r²SCAN+rVV10", "starting_structure": "a calculated one from the Materials Project"}, "ground_state": {"method": "r²SCAN+rVV10", "program": "our DFT code", "energy_above_hull_meV_per_atom": 12, "magnetic_order": "none"}, "notes_on_the_results": {"notes": ["Charges from +3 to +1 were calculated, in a supercell of 48 atoms whose images lie 11.2 Å apart. There, at one mean-value k-point, away from Γ, VASP relaxed eight defect structures with PBEsol, and then, with r²SCAN+rVV10, the best at each charge that the defect held. A relaxation stops, often at its first step in the second functional, once it is predicted to gain under 4 meV more in the first or 8 meV in the second, and that gain is counted. One that runs out of steps may have up to 50 meV left. The size correction (after Kumagai and Oba) uses a static permittivity of 14.8 to 15.3 by axis. Across a direct gap of only 0.45 eV that permittivity may be too large, and so the correction too small.", "Aligned by the mean electrostatic potential, HSE06's valence-band top lies 0.13 eV below r²SCAN+rVV10's, and its conduction-band bottom 0.20 eV above r²SCAN+rVV10's, whose gap is 0.41 eV with the supercell's settings. These values leave out spin–orbit coupling, which narrows the ground state's gap by 0.23 eV. Unless it is said below, a deep level stays put while those edges move, so its depth changes by that edge's shift.", "The level (+1/0) is shallow: no supercell had that charge, and a hydrogen-like model with a calculated band mass of 0.1 free-electron masses binds it by under 0.01 eV.", "At a charge of +1, it has 3 Ga at 2.82 to 2.86 Å and 6 Sb at 2.93 to 3.20 Å.", "No run was made at a charge of 0, so a deeper state there isn't ruled out. No run was made at a negative charge, since the search stops where PBEsol shows no level of the defect's own for more electrons, so such a state isn't ruled out.", "The remaining notes are on the crystal's structure and ground state.", "The crystal lies 12 meV per atom above another structure of this formula, one from the Materials Project in space group F-43m.", "In r²SCAN+rVV10, a gap as narrow as this crystal's is often half the real one, or less."], "on_the_method": {"known_error": "This sort of defect wasn't checked systematically, but donors' levels deeper than 0.1 eV were 0.4 eV from measured ones on average, and anion vacancies' 0.6 eV; formation energies were 0.5 eV off for Schottky and Frenkel pairs, nearly all in halides, and a like calculation of neutral oxygen vacancies was 0.8 eV off."}}, "run_times": {"this_property": ["Our DFT code, r²SCAN single point, 2 runs (4 atoms): 6 s (108 k-points) and 9 s (486 k-points) on 4 vCPUs.", "Our DFT code, r²SCAN single point with band energies, 2 runs (4 atoms, 245 k-points): 7 s (bands at 15 k-points) and 12 s (bands at 112 k-points) on 4 vCPUs (Intel Xeon).", "Our DFT code, HSE06 single point with band energies (4 atoms, 196 k-points, bands at 2 k-points): 27 s on 16 vCPUs (AMD EPYC).", "Our DFT code, r²SCAN single point with band energies (4 atoms, 196 k-points, bands at 4 k-points): 6 s on 4 vCPUs (AMD EPYC).", "Our DFT code, r²SCAN DFPT Γ-point phonons, permittivity and Born charges with their ground state (4 atoms, 486 k-points, 1,568-point k-mesh for the density and further k-points of its own for the field's response): 68 s on 16 vCPUs (AMD EPYC).", "pydefect, finite-size charge corrections, 9 runs: 2 to 3 s each on 4 vCPUs, summing to 19 s.", "Its runs, timed or not, include those on the perfect crystal, and any on an element, but not those behind its hull of competing phases."]}}